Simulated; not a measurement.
{"formula": "CsLiSO4", "space_group": "Pnma", "property": "point defect", "of": {"defect": "Mg on Li's site"}, "method": {"name": "HSE06 supercell at one k-point, with the atoms held where r²SCAN left them after a search in PBEsol, and corrected for its size", "program": "VASP 6.6.1, with our DFT code for the band gap and the permittivities, and pydefect 0.10.1 for the correction"}, "notes": ["Only the nearest neighbours are listed, so longer bonds may be left out.", "The remaining notes are on the crystal's structure and ground state.", "The gap in r²SCAN is typically 20 to 30% too narrow, by our tests."], "caution": "Some of these results are doubtful; see the notes after them.", "structure": {"cell": {"a": 8.659, "b": 5.456, "c": 9.567}, "sites": [["Cs", "4c", 0.0034, 0.25, 0.2184], ["Li", "4c", 0.3204, 0.25, 0.9171], ["S", "4c", 0.2091, 0.25, 0.5798], ["O", "4c", 0.0391, 0.25, 0.5783], ["O", "4c", 0.2653, 0.25, 0.7255], ["O", "8d", 0.2316, 0.5291, 0.0071]], "relaxed_in": "r²SCAN", "starting_structure": "a measured one from the Crystallography Open Database"}, "values": {"host_band_gap_eV": 7.13, "stable_charges": [1, 0, -1], "transition_levels": [{"charges": "+1/0", "above_valence_band_eV": 6.27, "below_conduction_band_eV": 0.85}, {"charges": "0/-1", "above_valence_band_eV": 6.92, "below_conduction_band_eV": 0.2}]}, "ground_state": {"method": "r²SCAN", "program": "our DFT code", "energy_above_hull_meV_per_atom": 0, "magnetic_order": "none"}, "notes_on_the_results": {"notes": ["The perfect crystal gains by a distortion that a defect or a carrier set off in another calculation, so it is probably unstable at 0 K, and these numbers are for the undistorted form.", "Charges from +1 to −1 were calculated, in a supercell of 56 atoms whose images lie 10.2 Å apart. There, at one mean-value k-point, away from Γ, VASP relaxed twelve defect structures with PBEsol, and then, with r²SCAN, the best at each charge that the defect held. A relaxation stops, often at its first step in the second functional, once it is predicted to gain under 4 meV more in the first or 8 meV in the second, and that gain is counted. One that runs out of steps may have up to 50 meV left. The size correction (after Kumagai and Oba) uses a static permittivity taken as 6.2 to 8.7 by axis. In our DFT code's perturbation theory with r²SCAN a polar vibration is imaginary, at 39i cm⁻¹, so the crystal has no static permittivity of its own, and that vibration is taken as real and very soft.", "VASP then ran HSE06 on three of the defect's structures and on the perfect cell, with the atoms held. Those are the states that were stable in r²SCAN or might become so, and the hybrid hasn't tested any other charge. The valence-band top is the perfect cell's highest level, moved by r²SCAN's step from its k-point to the true top, and the gap of 7.1 eV is HSE06's by our DFT code.", "As the Fermi level rises through the gap, the defect's charge goes from +1 to 0, then −1. (+1/0) lies 6.27 eV above the valence-band top and 0.85 eV below the conduction-band bottom. (0/−1) lies 6.92 eV above the valence-band top and 0.20 eV below the conduction-band bottom.", "Counting from the valence-band top, the study from r²SCAN's energies, in the same gap, has (+1/0) at 6.23 eV; (0/−1) at 7.08 eV.", "At a charge of +1, it has 4 O at 1.90 to 1.94 Å, where Li had 4 O at 1.90 Å. At a charge of 0, with one unpaired electron and 38% of the atoms' spin on one Mg, it has 4 O at 2.06 Å, where Li had 4 O at 1.90 Å, and lies 0.4 Å off the site, and 2 O atoms have moved 0.8 Å off their sites. At a charge of −1, it has 3 O at 2.09 to 2.21 Å, where Li had 4 O at 1.90 Å (of which 1 O is now 3.02 Å away), and lies 1.0 Å off the site, and 3 O atoms have moved 0.8 to 0.9 Å off their sites.", "At a charge of −1 at least one starting structure didn't settle, or rearranged the whole cell, and is left out.", "In the study in r²SCAN, the last electron at a charge of −1 is bound hardly more deeply, if at all, than one that traps itself in the perfect crystal, which gains 0.96 eV with its self-interaction avoided. So it may belong or pass to the host, and that charge may not be stable. HSE06 often makes so wide a gap too narrow, by a few tenths of an eV or, in the widest, by over 2 eV, so levels may lie further from one edge or both than is given, and one just inside the true gap may be missed.", "Another form of this crystal is 1 meV per atom lower, so this one may be unstable to a distortion that this supercell can't hold."], "on_the_method": {"known_error": "Twenty donors' levels were 0.13 eV from measured ones on average, but the eight deeper than 0.1 eV were 0.3 off and the worst 1.2."}}, "run_times": {"this_property": ["Our DFT code, r²SCAN single point (28 atoms, 24 k-points): 15 s on 4 vCPUs (AMD EPYC).", "Our DFT code, HSE06 single point (28 atoms, 18 k-points): 75 s on 16 vCPUs (AMD EPYC).", "Our DFT code, r²SCAN single point with band energies (28 atoms, 54 k-points, bands at 4 k-points): 20 s on 4 vCPUs (AMD EPYC).", "Our DFT code, r²SCAN DFPT Γ-point phonons, permittivity and Born charges with their ground state (28 atoms, 24 k-points, further k-points of its own for the field's response): 76 s on 16 vCPUs (AMD EPYC).", "pydefect, finite-size charge corrections, 13 runs: 2 to 3 s each on 4 vCPUs (AMD EPYC), summing to 31 s.", "Its runs, timed or not, include those on the perfect crystal, and the semilocal search for the defect's structures."]}}